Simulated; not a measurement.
{"formula": "NaCrSi2O6", "space_group": "C2/c", "property": "the elastic constants, and the bulk, shear and Young's moduli, in a hybrid", "method": {"name": "small strains in a hybrid, starting from the crystal as relaxed in r²SCAN0", "program": "dft", "run_in": "r²SCAN0", "as_run": ["The DFT code strained the relaxed crystal in r²SCAN0. Its stresses aren't corrected for its coarse k-mesh, since we make no such correction for a magnetic insulator."], "in_general": "The crystal is strained slightly along each independent direction, in the hybrid that relaxed it and its own magnetic order. Each cell's atoms are relaxed on a coarse k-mesh, and r²SCAN's change of stress on a fine one corrects for that, except in a magnetic or correlated insulator, or where a strain nearly closes r²SCAN's gap. The moduli are Hill's means at 0 K. The DFT code relaxes the crystal and each strained cell's atoms, and gives the stresses. Our own scripts combine them and fit the constants."}, "notes": ["The DFT code strained the relaxed crystal in r²SCAN0. Its stresses aren't corrected for its coarse k-mesh, since we make no such correction for a magnetic insulator."], "structure": {"cell": {"a": 9.536, "b": 8.667, "c": 5.255, "beta": 107.79}, "sites": [["Na", "4e", 0, 0.2011, 0.25], ["Cr", "4e", 0, 0.5921, 0.25], ["Si", "8f", 0.2071, 0.0915, 0.7638], ["O", "8f", 0.114, 0.4207, 0.1371], ["O", "8f", 0.1389, 0.2588, 0.6956], ["O", "8f", 0.147, 0.0086, 0.9879]], "relaxed_in": "r²SCAN0", "starting_structure": "a measured one from the Crystallography Open Database"}, "values": {"bulk_modulus_in_GPa": 141, "shear_modulus_in_GPa": 86, "Young's_modulus_in_GPa": 214}, "notes_on_the_results": {"notes": ["Elastic constants in GPa (atoms relaxed under strains of about 1%, x along a and y in the plane of a and b): C₁₁ = 244, C₁₂ = 98.7, C₁₃ = 63.1, C₂₂ = 241, C₂₃ = 77.4, C₃₃ = 324, C₄₄ = 80.8, C₅₅ = 63.3, C₆₆ = 109, C₁₅ = 16.3, C₂₅ = 8.4, C₃₅ = 11.9, C₄₆ = −0.1.", "A polycrystal, by Hill's mean: bulk modulus 141 GPa, shear modulus 85.9 GPa, Young's modulus 214 GPa, Poisson's ratio 0.25."]}, "run_times": {"this_calculation": ["r²SCAN0 relaxation in a fixed cell for the elastic constants, 9 runs (20 atoms, 30 k-points, spin-polarised): from 49 s (6 steps) to 1.7 min (5 steps) on 16 vCPUs, summing to 12 min."]}}